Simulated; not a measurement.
{"formula": "Y3TaO7", "space_group": "C222_1", "property": "point defect", "of": {"defect": "Mg on Y's site", "site": ["Y", "8c", 0.2328, 0.2675, 0.2579]}, "method": {"name": "HSE06 supercell at one k-point, with the atoms held where r²SCAN left them after a search in PBEsol, and corrected for its size", "program": "VASP 6.6.1, with our DFT code for the band gap and the permittivities, and pydefect 0.10.1 for the correction", "known_error": "Only two deep acceptors' levels were checked, which were 0.06 and 0.13 eV deeper than measured."}, "notes": ["The remaining notes are on the crystal's structure and ground state.", "In a wide-gap oxide of Ti, V, Nb, Ta, Mo or W, the gap in r²SCAN is typically 0 to 15% below the measured edge of absorption, by our tests."], "caution": "Some of these results are doubtful; see the notes after them.", "structure": {"cell": {"a": 7.505, "b": 10.491, "c": 7.432}, "sites": [["Y", "4a", -0.0324, 0, 0], ["Y", "8c", 0.2328, 0.2675, 0.2579], ["Ta", "4a", 0.4982, 0, 0], ["O", "4b", 0, 0.1396, 0.25], ["O", "4b", 0, 0.433, 0.25], ["O", "4b", 0, 0.8712, 0.25], ["O", "8c", 0.1804, 0.3717, 0.5425], ["O", "8c", 0.2046, 0.3772, 0.9755]], "relaxed_in": "r²SCAN", "starting_structure": "a measured one from the Crystallography Open Database"}, "values": {"host_band_gap_eV": 5.15, "stable_charges": [3, 2, 1, -1], "transition_levels": [{"charges": "+3/+2", "above_valence_band_eV": 0.73, "below_conduction_band_eV": 4.41}, {"charges": "+2/+1", "above_valence_band_eV": 1.0, "below_conduction_band_eV": 4.14}, {"charges": "+1/-1", "above_valence_band_eV": 1.11, "below_conduction_band_eV": 4.03}]}, "ground_state": {"method": "r²SCAN", "program": "our DFT code", "energy_above_hull_meV_per_atom": 0, "magnetic_order": "none"}, "notes_on_the_results": {"notes": ["Charges from +3 to −1 were calculated, in a supercell of 66 atoms whose images lie 9.8 Å apart. There, at one mean-value k-point, away from Γ, VASP relaxed 15 defect structures with PBEsol, and then, with r²SCAN, the best at each charge that the defect held. A relaxation stops, often at its first step in the second functional, once it is predicted to gain under 4 meV more in the first or 8 meV in the second, and that gain is counted. One that runs out of steps may have up to 50 meV left. The size correction (after Kumagai and Oba) uses a static permittivity of 22 to 24 by axis. Of two sites it is on the one that is lowest at a charge of −1, by 0.48 eV in PBEsol. Its other charges were started only there, and on another site its levels may differ.", "VASP then ran HSE06 on six of the defect's structures and on the perfect cell, with the atoms held. Those are the states that were stable in r²SCAN or might become so, and the hybrid hasn't tested any other charge. The valence-band top is the perfect cell's highest level, moved by r²SCAN's step from its k-point to the true top, and the gap of 5.1 eV is HSE06's by our DFT code. These values leave out spin–orbit coupling, which narrows the ground state's gap by 0.07 eV.", "As the Fermi level rises through the gap, the defect's charge goes from +3 to +2, then +1, then −1. (+3/+2) lies 0.73 eV above the valence-band top and 4.41 eV below the conduction-band bottom. (+2/+1) lies 1.00 eV above the valence-band top and 4.14 eV below the conduction-band bottom. (+1/−1) lies 1.11 eV above the valence-band top and 4.03 eV below the conduction-band bottom. It takes more than one electron at once (negative U), and there the charge 0 lies 0.44 eV higher.", "Counting from the valence-band top, the study from r²SCAN's energies, in the same gap, has (+3/+2) at 0.55 eV; (+2/+1) at 0.99 eV; (+1/−1) at 1.06 eV.", "At a charge of −1, it has 4 O at 2.01 to 2.14 Å, where Y had 7 O at 2.20 to 2.46 Å (of which 3 O are now 2.62 to 2.92 Å away), and lies 0.3 Å off the site. At a charge of +1, it has 5 O at 1.99 to 2.15 Å, where Y had 7 O at 2.20 to 2.46 Å (of which 2 O are now 2.79 Å away), and lies 0.4 Å off the site, and one O atom has moved 0.8 Å off its site. At a charge of +2, with one unpaired electron and 87% of the atoms' spin on two O, it has 6 O at 1.96 to 2.48 Å, where Y had 7 O at 2.20 to 2.46 Å (of which 1 O is now 2.95 Å away), and lies 0.6 Å off the site, and 2 O atoms have moved 0.8 to 0.9 Å off their sites. At a charge of +3, it has 6 O at 1.95 to 2.58 Å, where Y had 7 O at 2.20 to 2.46 Å (of which 1 O is now 2.97 Å away), and lies 0.6 Å off the site, and one O atom has moved 1.4 Å off its site.", "At a charge of +2, HSE06 leaves a force of 2.1 eV/Å, net of any in the perfect cell, on an atom, so that state might gain up to some tenths of an eV by relaxing.", "This Mg has no valence electron left to give once the defect's charge is −1, so at +1 and +3 the further holes are on the host's atoms, some of which may have formed a new bond. Only the nearest neighbours are listed, so longer bonds may be left out.", "In the study in r²SCAN, the last hole at a charge of +3 is bound hardly more deeply, if at all, than one that traps itself in the perfect crystal, which gains 0.67 eV with its self-interaction avoided. So it may belong or pass to the host, and that charge may not be stable. In such a compound of Ta, HSE06's gap may be too wide as well as too narrow, and the levels' depths err with it.", "Another form of this crystal is 1 meV per atom lower, so this one may be unstable to a distortion that this supercell can't hold."]}, "run_times": {"this_property": ["Our DFT code, r²SCAN single point (22 atoms, 36 k-points): 15 s on 4 vCPUs (AMD EPYC).", "Our DFT code, HSE06 single point with band energies (22 atoms, 3×3×3 k-mesh, bands at 4 k-points): 82 s on 16 vCPUs (AMD EPYC).", "Our DFT code, r²SCAN single point with band energies (22 atoms, 64 k-points, bands at 4 k-points): 20 s on 4 vCPUs (AMD EPYC).", "Our DFT code, r²SCAN DFPT Γ-point phonons, permittivity and Born charges with their ground state (22 atoms, 36 k-points, further k-points of its own for the field's response): 81 s on 16 vCPUs (AMD EPYC).", "pydefect, finite-size charge corrections, 30 runs: 2 to 4 s each on 4 vCPUs, summing to 86 s.", "Its runs, timed or not, include those on the perfect crystal, and the semilocal search for the defect's structures."]}}